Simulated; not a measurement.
{"formula": "WTe2", "space_group": "P6_3/mmc", "property": "point defect", "of": {"defect": "Ta on W's site"}, "method": {"name": "DD-RSH-CAM supercell at one k-point, with the atoms held where r²SCAN+rVV10 left them after a search in PBEsol, and corrected for its size", "program": "VASP 6.6.1, with our DFT code for the band gap and the permittivities, our DFT code for the step to the valence-band top, and pydefect 0.10.1 for the correction", "known_error": "Four deep acceptors' levels were 0.4 to 1.2 eV deeper than measured. Any check of this hybrid's levels against measurement, here or in the notes, used r²SCAN's step from the supercell's highest filled level to the valence-band top. None was repeated with the hybrid's own step, which is used here. That step is calculated in our DFT code, and is taken to be the same in VASP."}, "notes": ["Charges from +1 to −1 were calculated, in a supercell of 54 atoms whose images lie 10.6 Å apart. There, at one mean-value k-point, away from Γ, VASP relaxed eleven defect structures with PBEsol, and then, with r²SCAN+rVV10, the best at each charge that the defect held. A relaxation stops, often at its first step in the second functional, once it is predicted to gain under 4 meV more in the first or 8 meV in the second, and that gain is counted. One that runs out of steps may have up to 50 meV left. The size correction (after Kumagai and Oba) uses a static permittivity of 8.3 to 18.5 by axis.", "Where Ta has a partly filled d or f shell, its levels are less sure, since its structures and spins come from semilocal functionals, and a hybrid too can misplace such a shell.", "Each charge's spin was chosen at a k-point that splits degenerate levels, and in PBEsol unless another came close there, so a higher one may be the true one. Only the nearest neighbours are listed, so longer bonds may be left out.", "Spin–orbit coupling is left out, though it is strong in the 5d shell of Ta, so any level or spin that involves that shell is less sure.", "The remaining notes are on the crystal's structure and ground state.", "A real form can lie above another if it is made at high pressure or temperature. DFT can also misrank two forms, as r²SCAN puts rutile above anatase, and hcp Co above bcc.", "Without spin–orbit coupling, a narrow gap in r²SCAN+rVV10 of a compound of Sb, Te, Hg or Tl can be too wide as well as too narrow.", "With spin–orbit coupling a gap in r²SCAN+rVV10 is usually too narrow, so it needn't be nearer the real one than the gap without."], "caution": "Some of these results are doubtful; see the notes after them.", "structure": {"cell": {"a": 3.539, "c": 14.212}, "sites": [["W", "2c", "1/3", "2/3", 0.25], ["Te", "4f", "1/3", "2/3", 0.6234]], "relaxed_in": "r²SCAN+rVV10", "starting_structure": "a calculated one from the Materials Project"}, "values": {"host_band_gap_eV": 1.2, "stable_charges": [0, -1], "transition_levels": [{"charges": "0/-1", "above_valence_band_eV": null, "below_conduction_band_eV": null}]}, "ground_state": {"method": "r²SCAN+rVV10", "program": "our DFT code", "energy_above_hull_meV_per_atom": 30, "magnetic_order": "none"}, "notes_on_the_results": {"notes": ["VASP then ran DD-RSH-CAM on three of the defect's structures and on the perfect cell, with the atoms held. Those are the states that were stable in r²SCAN or might become so, with any other spin that lay lowest in PBEsol but that neither of the two could hold, and the hybrid hasn't tested any other charge. The valence-band top is the perfect cell's highest level, moved by DD-RSH-CAM's own step from its k-point to the true top, and the gap of 1.2 eV is DD-RSH-CAM's by our DFT code. These values leave out spin–orbit coupling, which narrows the ground state's gap by 0.19 eV. The step from the perfect cell's highest filled level to the valence-band top is 0.22 eV, by two DD-RSH-CAM runs in our DFT code on r²SCAN+rVV10's structures: the perfect supercell at its one k-point, and the crystal's own cell on a k-mesh. Having only one k-point shifts that level, usually downwards through the exact exchange, and counting the step from it cancels that error. DD-RSH-CAM's share of exact exchange falls from 100% at short range to 7% at long range, which is the inverse of the crystal's electronic permittivity, and is half way between at 0.4 Å. Where a band edge is made of d levels whose shell isn't full, DD-RSH-CAM's gap can be far too wide: by 1 to 3 eV in the monoxides from MnO to NiO (Liu et al., 2020, J. Phys.: Condens. Matter 32, 015502). In our tests it is 0.7 eV too wide in TiO₂, whose shell is empty, and in LiCoO₂, whose cobalt has no moment, it is 6.5 eV where HSE06 gives 4.2.", "A carrier is widely spread in the hybrid. In so small a cell its exchange with itself and the size correction then make its level too deep, so that isn't settled. In our tests such acceptors came out 0.15 to 0.35 eV deeper than measured.", "As the Fermi level rises through the gap, the defect's charge goes from 0 to −1. (0/−1) isn't settled, and came out 0.21 eV above the valence-band top and 0.99 eV below the conduction-band bottom. No positive state was found to be stable in the gap (though the crossing (+1/0) lies only 0.08 eV inside the valence band).", "Counting from the valence-band top, the study from r²SCAN+rVV10's energies, in HSE06's gap of 1.2 eV, has (0/−1) at 0.08 eV. That puts (0/−1) 1.16 eV below HSE06's conduction-band bottom.", "At a charge of 0, with one unpaired electron, it has 6 Te at 2.76 Å, where W had 6 Te at 2.72 Å. At a charge of −1, it has 6 Te at 2.76 Å, where W had 6 Te at 2.72 Å.", "At a charge of 0 a carrier has a wide orbital, which in so small a cell gains up to 0.12 eV too much by exchange with itself, so it may be bound that much less.", "The remaining notes are on the crystal's structure and ground state.", "The crystal lies 30 meV per atom above another structure of this formula, one from the Materials Project in space group Pmn2_1."]}, "run_times": {"this_property": ["Our DFT code, r²SCAN DFPT permittivity and Born charges with their ground state (6 atoms, 243 k-points, further k-points of its own for the field's response): 17 s on 16 vCPUs (AMD EPYC).", "Our DFT code, RPA@r²SCAN dielectric matrix at one q-point with its ground state (6 atoms, 9 k-points, 643 empty bands, 150 eV screening cutoff): 9 s on 16 vCPUs (AMD EPYC).", "Our DFT code, DD-RSH-CAM single point (6 atoms, 128 k-points): 32 s on 16 vCPUs (AMD EPYC).", "Our DFT code, DD-RSH-CAM's screened stand-in single point with band energies (6 atoms, 128 k-points, bands at 2 k-points): 47 s on 16 vCPUs (AMD EPYC).", "Our DFT code, r²SCAN single point, 2 runs (6 atoms): 4 s (98 k-points) and 4 s (363 k-points) on 4 vCPUs (AMD EPYC 9R45).", "Our DFT code, r²SCAN single point with band energies, 4 runs (6 atoms): from 4 s (98 k-points, bands at 24 k-points) to 9 s (128 k-points, bands at 4 k-points) on 4 vCPUs, summing to 25 s.", "Our DFT code, HSE06 single point with band energies (6 atoms, 128 k-points, bands at 2 k-points): 77 s on 16 vCPUs (Intel Xeon).", "Our DFT code, r²SCAN DFPT Γ-point phonons, permittivity and Born charges with their ground state (6 atoms, 243 k-points, further k-points of its own for the field's response): 71 s on 4 vCPUs (AMD EPYC 9R45).", "pydefect, finite-size charge corrections, 14 runs: 2 to 4 s each on 4 vCPUs (Intel Xeon), summing to 40 s.", "Our DFT code, DD-RSH-CAM single point of the perfect supercell for the step to the valence-band top (54 atoms, 1 k-point): 19 s on 16 vCPUs (Intel Xeon).", "Our DFT code, DD-RSH-CAM single point with band edges for the step to the valence-band top (6 atoms, 128 k-points): 9 s on 16 vCPUs (Intel Xeon).", "Its runs, timed or not, include those on the perfect crystal, and the semilocal search for the defect's structures."]}}